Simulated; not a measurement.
{"formula": "Cu7GaAl4", "space_group": "P-1", "property": "orbital make-up of the electronic states", "method": {"name": "r²SCAN, with Löwdin's projections of the states", "program": "our DFT code", "known_error": "In our tests on 61 crystals, our DFT code and VASP agreed within 0.05 eV on a centre and 1 point on a share nine times in ten, but another choice of orbitals often changes a share by 10 to 60% of itself, and typically moves a centre by 0.1 eV, or by 0.3 for an early metal's d and 0.7 for a metal's p."}, "notes": ["Our DFT code projects the states on free atoms' orbitals, made orthogonal by Löwdin's method, and our own script averages over energy, so counts and shares are approximate.", "A shell's centre is the mean energy of the middle 80% of its filled states, over all its element's atoms, and its marks are the means around their 10% and 90% points. Its count includes its share of the bonds, so a formally empty shell has one too.", "Energies are from the Fermi level, and states are counted down to −12 eV, or −17 for Ga 4s, Ga 4p and Al 3p. A shell may have gaps between its marks, so its centre is a mean and needn't be a level. Weight in a distant band can pull a mark far out, and the centre too.", "Densities of states are of both spins, and are converged to about 5%, except beside narrow peaks and in dips. Those at the Fermi level are averaged over about 0.1 eV, so beside a steep edge they take in its tail.", "The rest of the states lies in shells that aren't named, such as most elements' outer s, or in no orbital, as between the atoms. Most metals' empty p shells aren't projected on, so their neighbours' counts and shares take in part of that weight."], "values": {"filled_shells": {"Cu 3d": {"electrons_per_atom": 9.7, "centre_eV": -3.86, "lower_mark_eV": -5.1, "upper_mark_eV": -2.7}, "Ga 4s": {"electrons_per_atom": 1.2, "centre_eV": -7.46, "lower_mark_eV": -10.5, "upper_mark_eV": -1.8}, "Ga 4p": {"electrons_per_atom": 2.8, "centre_eV": -4.29, "lower_mark_eV": -8.2, "upper_mark_eV": -0.8}, "Al 3p": {"electrons_per_atom": 2.6, "centre_eV": -4.52, "lower_mark_eV": -8.7, "upper_mark_eV": -0.9}}, "states_at_the_fermi_level_per_eV_per_atom": 0.19, "mean_states_per_eV_per_atom_in_ranges_from_the_fermi_level": {"−1.5 to 0 eV": 0.27, "−0.3 to 0 eV": 0.2, "0 to 0.3 eV": 0.2, "0 to 1.5 eV": 0.23}, "shares_at_the_fermi_level_percent": {"Al 3p": 38, "Cu 3d": 19, "Ga 4p": 14, "Ga 4s": 2, "the rest": 28}, "states_at_the_fermi_level_per_eV_per_atom_of_its_element": {"Cu 3d": 0.062, "Ga 4s": 0.041, "Ga 4p": 0.31, "Al 3p": 0.21}}, "structure": {"cell": {"a": 4.627, "b": 5.2, "c": 6.509, "alpha": 91.26, "beta": 103, "gamma": 90.39}, "sites": [["Cu", "1a", 0, 0, 0], ["Cu", "2i", 0.2132, 0.504, 0.6654], ["Cu", "2i", 0.2762, 0.768, 0.3371], ["Cu", "2i", 0.4957, 0.7488, 1.0004], ["Ga", "1c", 0, 0.5, 0], ["Al", "2i", 0.2229, 0.0082, 0.6808], ["Al", "2i", 0.2971, 0.2741, 0.3371]], "relaxed_in": "r²SCAN", "starting_structure": "a calculated one from the Alexandria database"}, "ground_state": {"method": "r²SCAN", "program": "our DFT code", "energy_above_hull_meV_per_atom": 38, "magnetic_order": "none"}, "notes_on_the_results": {"notes": ["Within 1.5 eV of the Fermi level the density of states, per eV and atom and averaged over about 0.1 eV, is highest (0.36) at the lower end of that range. Within 1.5 eV of the Fermi level it is lowest (0.19) at +0.65 eV."]}, "run_times": {"this_property": ["Our DFT code, r²SCAN single point with density of states (12 atoms, 336 k-points, 2,145-point k-mesh for the density of states): 68 s on 16 vCPUs (AMD EPYC)."]}}